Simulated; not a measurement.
{"formula": "PdAg7", "space_group": "Fm-3m", "property": "plasma frequency and Fermi velocity", "method": {"name": "r²SCAN", "program": "The DFT code and BoltzTraP2 26.3.1", "known_error": "In our tests on 28 metals, its plasma frequencies missed the measured ones by 13% in the median and were mostly too high, most of all in the magnets Fe and FeSn, at 1.7 and 2.6 times the measured."}, "notes": ["BoltzTraP2 interpolated the bands from 145 irreducible k-points. The sums over the Fermi surface are at 300 K, without spin–orbit coupling. The plasma frequency is Drude's, unscreened. All electrons are taken to have one mean free path λ, which isn't calculated. Correlations that make electrons heavier are left out."], "values": {"plasma_frequency_eV": 6.81, "rms_fermi_velocity_1e5_m_per_s": 12.2, "resistivity_times_mean_free_path_1e-16_ohm_m2": 14.1}, "structure": {"cell": {"a": 8.15}, "sites": [["Pd", "4a", 0, 0, 0], ["Ag", "4b", 0.5, 0.5, 0.5], ["Ag", "24d", 0, 0.25, 0.25]], "relaxed_in": "r²SCAN", "starting_structure": "a calculated one from the Alexandria database"}, "ground_state": {"method": "r²SCAN", "program": "dft", "energy_above_hull_meV_per_atom": 0, "magnetic_order": "none"}, "notes_on_the_results": {"notes": ["On their own k-mesh, these sums have 0.20 states per eV and atom at the Fermi level."]}, "run_times": {"this_property": ["r²SCAN single point with band energies, 3 runs (8 atoms, 7×7×7 k-mesh): from 10 s (bands at 29 k-points) to 17 s (bands at 145 k-points) on 4 vCPUs (AMD EPYC), summing to 41 s.", "r²SCAN single point with band energies, 2 runs (8 atoms, 7×7×7 k-mesh, bands at 320 k-points): 13 s each on 16 vCPUs (AMD EPYC).", "BoltzTraP2, band interpolation and Boltzmann transport, 3 runs (8 atoms, 5 bands): from 15 s (145 irreducible k-points) to 17 s (72 irreducible k-points) on 4 vCPUs (AMD EPYC), summing to 48 s.", "Together these used 13 vCPU-minutes."]}}